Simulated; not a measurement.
{"formula": "Rb3Fe2I8", "space_group": "P1", "property": "relaxed structure and formation energy", "method": {"name": "r²SCAN+U+rVV10 (U = 2.5 eV on Fe)", "program": "our DFT code", "known_error": "On oxides and halides with a U in our tests, it missed measured formation enthalpies by 0.03 eV per atom and volumes by 2% on average. Its competing phases and elements may have used any of our builds. Put on one zero, their energies agreed within 0.13 meV per atom in nine of ten, but about one magnetic run in fifty ended in another state."}, "notes": ["A learned potential took the relaxation's first steps, and DFT finished it. No distortion of lower symmetry was looked for, except any that an order of spins or orbitals brings, so the crystal may be unstable against one.", "The values with spin–orbit coupling rest on a further run, with no atom moved and the spins started along c. All the others leave it out. In our tests on six compounds, our DFT code and VASP differed by 0.01 eV per atom on average in the coupling's effect on the formation energy.", "The hull is built from a list of measured and predicted phases of these elements, in the same method. Most of those were relaxed by a learned potential and then loosely by DFT, which in a few left the potential's cell as it was.", "The energies of the metals with a U, and of O₂, F₂ and Cl₂, each have a shift that is fitted to measured formation enthalpies.", "A label such as Rb1 counts that element's sites, in the structure's order.", "The formation energy is relative to bcc Rb, Fe's fitted energy and solid I₂.", "Our list of phases has no other structure of this formula, so none was compared.", "Its gap is called direct or indirect in the zone of the magnetic cell, which is twice as large as the crystal's primitive cell and folds its bands.", "In our tests on five chlorides and bromides, the gap in r²SCAN with a U was up to 1.5 eV too narrow.", "r²SCAN+U+rVV10 can choose the wrong magnetic order, or give one to a crystal that really has none.", "With a U, an order of the d orbitals can distort a crystal far more than it really does."], "caution": "Some of these results are doubtful; see the notes after them.", "values": {"formation_energy_eV_per_atom": -0.957, "energy_above_hull_meV_per_atom": 46, "band_gap_eV": 0.76, "gap_is_direct": true, "least_direct_gap_eV": 0.76, "density_g_per_cm3": 4.02, "volume_Å3_per_atom": 43.97, "magnetic_order": "antiferromagnetic", "kind_of_order_is_decided_in_this_method": true, "net_moment_μB_per_formula_unit": 0.0, "formation_energy_with_spin_orbit_eV_per_atom": -0.944, "band_gap_with_spin_orbit_eV": 0.73, "dimensions_of_bonding": 3, "is_polar": true, "nearest_neighbours_Å": {"Fe–I": 2.53, "Rb–I": 3.56}, "neighbours": {"Rb1": "10 I at 3.56 to 4.51 Å", "Rb2": "8 I at 3.70 to 4.36 Å [1 more I at 4.71 Å]", "Rb3": "7 I at 3.60 to 3.90 Å [3 more I at 4.61 to 4.67 Å]", "Fe1": "4 I (1 at 2.53, 1 at 2.56 and 2 at 2.57 Å) [FeI₄ tetrahedron]", "Fe2": "4 I at 2.65 Å [FeI₄ tetrahedron, angles 105 to 118°]", "I1, I2, I5 and I8": "1 Fe at 2.57 to 2.65 Å and 3 Rb at 3.62 to 3.92 Å", "I3": "1 Fe at 2.56 Å and 3 Rb (1 at 3.90, 1 at 3.93 and 1 at 4.36 Å)", "I4 and I6": "1 Fe at 2.53 to 2.65 Å and 2 Rb at 3.56 to 3.97 Å", "I7": "1 Fe at 2.57 Å and 4 Rb at 3.77 to 4.37 Å"}, "lowest_mixture_of_other_formulas": [{"formula": "Rb2FeI4", "space_group": "P2_1", "share_of_atoms": 0.673, "formation_energy_eV_per_atom": -1.173, "structure_is_from": "the Materials Project"}, {"formula": "FeI2", "space_group": "C2/m", "share_of_atoms": 0.173, "formation_energy_eV_per_atom": -0.431, "structure_is_from": "the Materials Project"}, {"formula": "RbI3", "space_group": "Pnma", "share_of_atoms": 0.154, "formation_energy_eV_per_atom": -0.905, "structure_is_from": "the Materials Project"}], "energy_above_that_mixture_meV_per_atom": 46}, "structure": {"cell": {"a": 8.082, "b": 8.134, "c": 10.903, "alpha": 69.17, "beta": 70.47, "gamma": 60.49}, "sites": [["Rb", "1a", 0, 0, 0], ["Rb", "1a", 0.1323, 0.1648, 0.4206], ["Rb", "1a", 0.3883, 0.4008, 0.7846], ["Fe", "1a", 0.6133, 0.5996, 0.1773], ["Fe", "1a", 0.779, 0.7871, 0.6166], ["I", "1a", 0.4059, 0.8669, 0.7018], ["I", "1a", 0.4275, 0.968, 0.097], ["I", "1a", 0.4956, 0.4182, 0.1016], ["I", "1a", 0.5719, 0.5099, 0.4297], ["I", "1a", 0.8446, 0.9813, 0.732], ["I", "1a", 0.9064, 0.8865, 0.3562], ["I", "1a", 0.9776, 0.499, 0.0827], ["I", "1a", 0.9871, 0.4098, 0.6987]], "relaxed_in": "r²SCAN+U+rVV10 (U = 2.5 eV on Fe)", "before_relaxation": {"source": "a calculated one from the Alexandria database", "space_group": "R-3m", "cell": {"a": 8.279, "c": 30.953}, "sites": [["Rb", "3a", 0, 0, 0], ["Rb", "6c", 0, 0, 0.2068], ["Fe", "6c", 0, 0, 0.4075], ["I", "6c", 0, 0, 0.3246], ["I", "18h", 0.1634, 0.8366, 0.1025]]}}, "notes_on_the_results": {"notes": ["The crystal's relaxation began in space group R-3m with 13 atoms in the primitive cell, and didn't keep that symmetry.", "Occupations of the d shells' natural orbitals, out of 1 for each spin, with U = 2.5 eV on Fe: Fe1, majority 1.00 × 5 and minority 0.33, 0.31, 0.29, 0.11 × 2; Fe2, majority 1.00 × 5 and minority 0.99, 0.13, 0.10, 0.07, 0.05.", "The electrons with a U may settle in several states, and this is the lowest that a search found in this cell. The orbitals with a U have less symmetry than the starting structure, and the atoms were free to follow."]}, "run_times": {"relaxation_and_ground_state": ["The learned potential PET-OMat, first guess at the structure, which DFT may not use (13 atoms): 10 s on 4 vCPUs (AMD EPYC).", "Our DFT code, r²SCAN+U+rVV10 single point, 2 runs (13 atoms, 25 k-points, spin-polarised): 2.4 to 5.4 min each on 4 vCPUs (Intel Xeon).", "Our DFT code, r²SCAN+U+rVV10 single point (13 atoms, 25 k-points, spin-polarised): 24 min on 16 vCPUs (Intel Xeon).", "Our DFT code, r²SCAN+U+rVV10 search for the lowest filling of the orbitals, 2 runs (13 atoms, 9 k-points, spin-polarised, light settings): 17 to 18 min each on 4 vCPUs (Intel Xeon).", "Our DFT code, r²SCAN+U+rVV10 search for the lowest filling of the orbitals (26 atoms, 4 k-points, spin-polarised, light settings): 51 s on 16 vCPUs (Intel Xeon).", "Our DFT code, r²SCAN+U+rVV10 single point, 3 runs (13 atoms, spin-polarised): from 47 s (18 k-points) to 2.5 min (25 k-points) on 4 vCPUs (Intel Xeon), summing to 4.6 min.", "Our DFT code, r²SCAN+U+rVV10 single point, 24 runs: from 18 s (26 atoms, 8 k-points, spin-polarised, light settings) to 96 s (13 atoms, 96 k-points, spin-polarised) on 16 vCPUs, summing to 16 min.", "Our DFT code, r²SCAN+U+rVV10 single point, with its SCF unconverged (13 atoms, 25 k-points, spin-polarised): 25 min on 4 vCPUs (Intel Xeon).", "Our DFT code, r²SCAN+U+rVV10 relaxation, 6 runs (spin-polarised): from 52 s (13 atoms, 80 k-points, 2 steps) to 7.0 min (26 atoms, 40 k-points, 6 steps) on 16 vCPUs, summing to 22 min.", "Our DFT code, r²SCAN+U+rVV10 single point with band energies, 3 runs (26 atoms, spin-polarised): from 70 s (18 k-points, bands at 12 k-points) to 9.2 min (40 k-points, bands at 111 k-points) on 16 vCPUs (Intel Xeon), summing to 14 min.", "Our DFT code, r²SCAN+U+rVV10+SOC single point with band energies (26 atoms, 18 k-points, bands at 12 k-points): 3.0 min on 16 vCPUs (Intel Xeon).", "Together these used 26 vCPU-hours."]}}